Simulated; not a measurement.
{"formula": "TlCrGeSe3", "space_group": "P2_1/m", "property": "magnetic ordering temperature, exchange couplings and magnons", "method": {"name": "r²SCAN+rVV10 fit to collinear orders' energies, with a classical Monte Carlo", "program": "The DFT code and UppASD 6.0.2", "known_error": "On insulators in our tests, it came within a quarter of the measured ordering temperature for 8 of 17, and was mostly too high."}, "notes": ["The couplings are from the energies of collinear orders, with the relaxed crystal held. 12 runs were made, in cells of up to 24 atoms. The k-meshes have 30 to 60 points.", "The Curie–Weiss temperature is much rougher than an ordering temperature, and can have the wrong sign where couplings compete.", "A coupling's neighbours are the number of such pairs that an atom of its first site has, on average.", "With the same couplings, quantum spins S would have mean-field and Curie–Weiss temperatures (S + 1)/S times as large as these classical ones.", "For Cr, Mn, Fe and Ni, r²SCAN's couplings are about 1.2 to 2.2 times too strong (judging by Alaei et al., arXiv:2504.15764). Classical spins order too low, which partly hides that in the temperature.", "The values leave out spin–orbit coupling.", "The remaining notes are on the crystal's structure and ground state.", "r²SCAN+rVV10 can choose the wrong magnetic order, or give one to a crystal that really has none."], "caution": "Some of these results are doubtful; see the notes after them.", "structure": {"cell": {"a": 8.213, "b": 3.749, "c": 10.143, "beta": 108.67}, "sites": [["Tl", "2e", 0.2237, 0.25, 0.2626], ["Cr", "2e", 0.631, 0.25, 0.1547], ["Ge", "2e", 0.1325, 0.25, 0.5539], ["Se", "2e", 0.1424, 0.25, 0.7984], ["Se", "2e", 0.5924, 0.25, 0.8996], ["Se", "2e", 0.6469, 0.25, 0.4141]], "relaxed_in": "r²SCAN+rVV10", "starting_structure": "a calculated one from the Open Quantum Materials Database"}, "values": {"curie_temperature_K": 69, "mean_field_temperature_K": 211, "curie_weiss_temperature_K": 211, "model_keeps_the_order": true, "magnon_bandwidth_meV": 56, "mean_spins_with_what_they_induce_μB": {"Cr": 3.0}, "chief_couplings": [{"pair": "Cr–Cr", "distance_Å": 3.7, "neighbours": 2, "J_meV": 12.9}, {"pair": "Cr–Cr", "distance_Å": 3.75, "neighbours": 2, "J_meV": 12.6}, {"pair": "Cr–Cr", "distance_Å": 7.88, "neighbours": 2, "J_meV": 1.8}]}, "ground_state": {"method": "r²SCAN+rVV10", "program": "dft", "energy_above_hull_meV_per_atom": 13, "magnetic_order": "ferromagnetic"}, "notes_on_the_results": {"notes": ["They are fitted to E = −Σ J e·e over pairs of unit vectors, so a positive J favours parallel spins. There are 4 couplings, out to 7.9 Å, which take in those of longer bonds. Of the couplings, 1 is too small to tell from none, and taken as none. The fit has no separate term for 2 bonds within that reach, the shortest at 6.46 Å, so their couplings are either missing or taken in by others. The model lacks a coupling between spins two steps apart along a row of neighbours, at 7.5 Å, which no order in a merely doubled cell can show. The fit misses the energies by 1.2 meV per spin, where those energies span 41 meV per spin. So large a misfit could hide weak couplings that matter, so the results are rough.", "All of one atom's couplings add up to: Cr +54.6 meV.", "In the model this order is stable against every small turn, so no spiral, canting or other order lies lower. But the coupling that the model lacks, two steps along a row, can turn such an order into a spiral, and usually lowers the ordering temperature. So a spiral isn't ruled out for the crystal.", "In one direction its order has next to no stiffness, since its layers or chains are hardly coupled or since couplings cancel, and a lone layer or chain of such spins never quite orders. So the Monte Carlo's figure is only an estimate: the temperature at which the order spreads across the finite sample that was simulated, or across one of its layers. Whether and where the real crystal orders would depend on its anisotropy and on quantum fluctuations, which are left out.", "The magnons are from linear spin-wave theory without anisotropy, and some spins twist almost freely, at least in one direction, so no stiffness is given for the long waves.", "The remaining notes are on the crystal's structure and ground state.", "Calculated moments can open a gap as narrow as this crystal's in one that is really a metal, as r²SCAN's do in TaSe₂, though a real gap may also be wider."]}, "run_times": {"this_property": ["r²SCAN+rVV10 single point, 12 runs (spin-polarised): from 11 s (24 atoms, 30 k-points) to 40 s (24 atoms, 36 k-points) on 16 vCPUs (Intel Xeon), summing to 4.1 min.", "UppASD, classical Heisenberg Monte Carlo temperature scan with the model's ground state and spin waves (2 spins and 6 couplings per cell, supercells of some thousands of spins): 17 s on 16 vCPUs (Intel Xeon).", "Together these used 70 vCPU-minutes."]}}